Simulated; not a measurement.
{"formula": "Cs2OsCl2F4", "space_group": "Fmmm", "property": "band gap", "method": {"name": "HSE06, without phonons or spin–orbit coupling", "program": "dft", "known_error": "In our one test on a magnet of a 4d or 5d metal HSE06's gap was about 2 eV wider than the measured one, and in 44 magnetic insulators of 3d metals it missed by 0.7 eV on average."}, "notes": ["Whether the gap is direct is judged in the zone of the magnetic cell, which is twice as large as the crystal's primitive cell and folds its bands.", "Spin–orbit coupling, which is left out, may change this gap.", "The remaining notes are on the crystal's structure and ground state.", "The magnetic orders were compared without spin–orbit coupling, which is strong on Os, and can change which is lowest.", "r²SCAN+rVV10 can choose the wrong magnetic order, or give one to a crystal that really has none."], "caution": "The crystal's structure or ground state is in some doubt; see the notes after the results.", "values": {"band_gap_eV": 1.98, "gap_type": "indirect", "least_direct_gap_eV": 2.03, "band_gap_with_spin_orbit_eV": null}, "structure": {"cell": {"a": 8.265, "b": 9.498, "c": 10.163}, "sites": [["Cs", "8f", 0.25, 0.25, 0.25], ["Os", "4a", 0, 0, 0], ["Cl", "8g", 0.2833, 0, 0], ["F", "8h", 0, 0.2015, 0], ["F", "8i", 0, 0, 0.1949]], "relaxed_in": "r²SCAN+rVV10", "starting_structure": "a calculated one from the Alexandria database"}, "ground_state": {"method": "r²SCAN+rVV10", "program": "dft", "energy_above_hull_meV_per_atom": 9, "band_gap_eV": 0.61, "band_gap_with_spin_orbit_eV": 0.68, "magnetic_order": "antiferromagnetic"}, "notes_on_the_results": {"notes": ["HSE06 with spin–orbit coupling isn't set up here for magnets. The change that the coupling makes in r²SCAN+rVV10 would leave a gap of 2.05 eV, but what it does to this partly filled shell there needn't hold in HSE06.", "The remaining notes are on the crystal's structure and ground state.", "The crystal's relaxation began in space group I4/mmm with 9 atoms in the primitive cell, and didn't keep that symmetry.", "By the formula's charges, its Os has four 5d electrons, and in an octahedron spin–orbit coupling usually leaves such an ion with no moment (J = 0). So the real crystal may well have no moments on Os, and no order of them. In our tests K₂OsBr₆ and Ba₂YIrO₆ kept their moments even with the coupling, though both are really non-magnetic (Warzanowski et al., doi:10.1103/PhysRevB.108.125120, 2023; and Hammerath et al., arXiv:1707.06027, 2017)."]}, "run_times": {"this_property": ["HSE06 single point with band energies (18 atoms, 24 k-points, bands at 3 k-points, spin-polarised): 40 s on 16 vCPUs (Intel Xeon)."]}}